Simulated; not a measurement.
{"formula": "CoRh3Pt12", "space_group": "P4/mmm", "property": "plasma frequency and Fermi velocity", "method": {"name": "r²SCAN", "program": "The DFT code and BoltzTraP2 26.3.1", "known_error": "In our tests on 28 metals, its plasma frequencies missed the measured ones by 13% in the median and were mostly too high, most of all in the magnets Fe and FeSn, at 1.7 and 2.6 times the measured."}, "notes": ["BoltzTraP2 interpolated the bands from 10584 irreducible k-points. The sums over the Fermi surface are at 300 K, without spin–orbit coupling. The plasma frequency is Drude's, unscreened. All electrons are taken to have one mean free path λ, which isn't calculated. Correlations that make electrons heavier are left out.", "These are the figures of the magnetic order that is given, and can change much with that order.", "The remaining notes are on the crystal's structure and ground state.", "r²SCAN puts the magnetic metals Cr, Fe and Co too low in energy beside many of their compounds, so one that has been made can seem unstable, most of all where that element is among its competing phases.", "The magnetic orders were compared without spin–orbit coupling, which is strong on Rh, and can change which is lowest.", "r²SCAN can give a metal moments that are too large, or that the real one lacks, and can choose the wrong order."], "structure": {"cell": {"a": 3.898, "c": 15.627}, "sites": [["Co", "1a", 0, 0, 0], ["Rh", "1b", 0, 0, 0.5], ["Rh", "2g", 0, 0, 0.2504], ["Pt", "1c", 0.5, 0.5, 0], ["Pt", "1d", 0.5, 0.5, 0.5], ["Pt", "2h", 0.5, 0.5, 0.2477], ["Pt", "4i", 0, 0.5, 0.122], ["Pt", "4i", 0, 0.5, 0.3744]], "relaxed_in": "r²SCAN", "starting_structure": "a calculated one from the Alexandria database"}, "values": {"plasma_frequency_eV": 5.72, "rms_fermi_velocity_1e5_m_per_s": 3.85, "resistivity_times_mean_free_path_1e-16_ohm_m2": 6.8, "lowest_plasma_frequency_eV": 4.79, "highest_plasma_frequency_eV": 6.13, "resistivity_times_mean_free_path_along_best_axis_1e-16_ohm_m2": 6.0, "resistivity_times_mean_free_path_along_worst_axis_1e-16_ohm_m2": 9.24, "spin_polarisation_of_current_percent": -1}, "ground_state": {"method": "r²SCAN", "program": "dft", "energy_above_hull_meV_per_atom": 12, "magnetic_order": "ferromagnetic"}, "notes_on_the_results": {"notes": ["The plasma frequency is 6.13 eV in the ab plane and 4.79 along c, with a root mean square of 5.72.", "The resistivity times λ is 6.00 × 10⁻¹⁶ Ω m² in the ab plane and 9.24 along c, with a harmonic mean of 6.80.", "The mean plasma frequency is 4.02 eV for the majority spin and 4.06 eV for the minority spin, which add in squares. In these sums the two spins have 0.56 and 0.69 states per eV and atom, with root-mean-square velocities of 4.07 and 3.67 × 10⁵ m/s. With one relaxation time, the current's spin polarisation is 1%, in favour of the minority spin."]}, "run_times": {"this_property": ["r²SCAN single point with band energies, 79 runs (16 atoms, 1,152 k-points, spin-polarised): from 50 s (bands at 98 k-points) to 4.1 min (bands at 265 k-points) on 16 vCPUs, summing to 1.9 h.", "BoltzTraP2, band interpolation and Boltzmann transport, 5 runs (16 atoms): from 8 s (40 bands, 44 irreducible k-points) to 36 s (41 bands, 1,467 irreducible k-points) on 4 vCPUs (Intel Xeon), summing to 87 s.", "BoltzTraP2, band interpolation and Boltzmann transport, 2 runs (16 atoms, 41 bands): 1.9 min (3,900 irreducible k-points) and 12 min (10,584 irreducible k-points) on 32 vCPUs (AMD EPYC).", "Together these used 38 vCPU-hours."]}}